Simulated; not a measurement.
{"material": "amorphous Mo₆₄Nb₃₆", "nominal_atomic_percent": {"Mo": 64.0, "Nb": 36.0}, "how_its_cells_were_made": "The learned potential PET-MAD-S 1.6 cooled 6 melts of about 100 atoms (starting temperature 2100 to 2300 K) at 17 to 170 K/ps, with its pressure corrected to DFT's, to 45% of their starting temperature, and then to 300 K in a few ps. VASP, in r²SCAN at one k-point, without spin, then relaxed each glass's atoms and volume at 0 K. So fast a quench leaves more disorder than a real glass has, and the composition may really crystallise or unmix.", "cell": "Number 3 of 5. One cell's values scatter about the glass's.", "atoms_in_the_cell": {"Mo": 64, "Nb": 36}, "structure": {"method": "A learned potential's quench, relaxed in r²SCAN by VASP.", "cubic_cell_side_angstrom": 11.932, "positions_angstrom": {"Mo": [[6.39, 0.35, 1.35], [0.39, 3.7, 11.04], [0.45, 9.5, 9.66], [1.49, 4.26, 6.13], [10.34, 9.99, 7.54], [1.49, 9.01, 3.28], [9.49, 0.76, 1.5], [3.84, 6.31, 9.23], [6.58, 4.45, 2.59], [5.61, 10.19, 7.62], [10.92, 10.99, 11.79], [1.47, 6.74, 8.33], [9.26, 5.06, 2.19], [5.12, 8.67, 9.74], [11.48, 4.91, 8.51], [2.83, 8.99, 7.9], [5.13, 9.87, 0.57], [6.39, 1.88, 3.8], [11.78, 5.61, 1.23], [7.98, 6.52, 3.85], [5.82, 0.89, 8.35], [10.65, 1.79, 11.26], [3.98, 0.85, 4.34], [4.67, 2.37, 6.31], [2.27, 5.48, 11.21], [8.27, 10.52, 5.91], [3.98, 8.46, 2.76], [1.93, 7.16, 1.36], [2.07, 3.95, 1.5], [5.67, 1.7, 10.91], [7.79, 2.7, 1.02], [3.54, 11.59, 6.95], [10.9, 10.18, 4.78], [10.99, 3.13, 6.15], [4.3, 2.29, 1.71], [10.67, 0.59, 6.52], [8.24, 10.3, 0.92], [6.12, 11.83, 5.63], [9.29, 7.24, 0.84], [1.17, 0.37, 10.64], [6.64, 4.24, 5.36], [3.55, 11.2, 2.51], [11.27, 1.17, 3.95], [6.23, 10.58, 3.24], [1.08, 11.45, 7.95], [4.28, 5.5, 1.86], [11.02, 2.98, 1.63], [7.18, 6.3, 6.74], [11.69, 6.07, 5.97], [9.46, 9.44, 10.24], [7.17, 5.6, 0.27], [3.37, 1.42, 8.97], [8.9, 6.49, 9.82], [3.94, 5.16, 6.42], [8.68, 4.61, 7.84], [11.55, 4.31, 3.7], [8.47, 0.55, 10.86], [9.41, 5.06, 5.26], [11.11, 10.69, 2.41], [10.7, 7.47, 8.28], [7.33, 8.3, 11.28], [2.69, 2.56, 11.19], [11.49, 8.65, 0.78], [10.77, 11.88, 9.24]], "Nb": [[8.68, 0.07, 3.81], [0.54, 2.31, 8.7], [6.4, 6.12, 9.54], [3.86, 9.81, 5.07], [1.62, 2.46, 3.67], [2.33, 7.37, 5.55], [7.57, 3.33, 10.24], [8.85, 9.11, 3.24], [9.5, 7.84, 5.89], [5.71, 3.76, 8.23], [1.93, 5.76, 3.59], [7.74, 8.6, 8.22], [1.74, 10.27, 0.74], [4.69, 7.16, 11.88], [4.91, 7.53, 7.15], [6.53, 7.81, 2.09], [6.51, 10.85, 10.49], [8.2, 11.66, 8.28], [9.69, 2.42, 8.6], [0.94, 0.97, 1.36], [8.98, 2.85, 3.71], [4.92, 4.2, 11.48], [0.55, 8.97, 6.46], [6.57, 8.62, 5.14], [9.79, 4.54, 11.33], [1.43, 11.37, 4.59], [2.38, 8.28, 10.81], [2.69, 4.0, 8.66], [1.67, 1.63, 6.32], [3.37, 10.72, 9.79], [5.09, 6.43, 4.34], [11.61, 6.85, 10.76], [11.21, 7.36, 3.46], [7.89, 2.09, 6.4], [4.07, 3.76, 3.96], [3.78, 0.27, 11.92]]}}, "density": {"method": "The volume that VASP's r²SCAN gave after the learned potential's quench.", "known_error": "Against 31 measured amorphous metals it was 3% high on average, and its root-mean-square error in a change was 9%.", "g_per_cm3": 9.27}, "resistivity": {"method": "Calculated by the Kubo–Greenwood formula, in r²SCAN without spin, by our plane-wave PAW DFT code, at 500 eV on a shifted 3×3×3 mesh. The formula's delta function is broadened to a half-width of 0.1 eV at 1/e of its height. The conductivity is averaged over the axes. The structure is VASP's relaxed one, with no thermal motion, so the temperature enters only by the Fermi function. Spin–orbit coupling, localisation beyond the cell, and a real sample's impurities, voids and surfaces are left out.", "known_error": "It narrowly missed our bar on 93 measured amorphous metals with under 40% of Mn, Fe and Co. It was about 10% low on average, and the root-mean-square error of the logarithm was 26% (32% among films), against 53% for one constant. By a split made afterwards, the 71 that are based on transition metals give 21% against 28%, with 83% of clearly different pairs in the right order, where our bar is 85%. All ten that measure over 300 µΩ cm came out at 0.4 to 0.7 of that. Only one of the 93 held nitrogen, and none was a boride or phosphide of an early transition metal.", "at_300_k_microohm_cm": 105.0, "at_other_broadenings_microohm_cm": {"0.05 eV": 106.0, "0.2 eV": 103.0, "0.4 eV": 101.0}, "notes_on_the_results": {"cautions": ["Among the checked alloys that were calculated at 100 to 200 µΩ cm, one constant did as well as this method (22%), so a small difference from another such alloy may not be real."]}}, "density_of_states": {"method": "Our sums over the same levels, in r²SCAN without spin, by our plane-wave PAW DFT code, each broadened by exp(−x²/s²) with s = 0.15 eV, and counting both spins.", "known_error": "It wasn't checked against measurements. A measured Sommerfeld coefficient is larger than the bare one, by the electrons' coupling to vibrations and spins.", "at_the_fermi_level_per_ev_and_atom": 0.86}, "run_times": ["r²SCAN ground state and Kubo–Greenwood sums in our DFT code (100 atoms): 340 s on 16 vCPUs (AMD EPYC)."]}